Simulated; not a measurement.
{"formula": "CaNiF6", "space_group": "R-3", "property": "effective masses", "method": {"name": "r²SCAN+U without spin–orbit coupling or phonons, as the bare bands' conductivity masses, averaged over each edge's carriers at 300 K", "program": "The DFT code and BoltzTraP2 26.3.1", "known_error": "We have no test on bands as narrow as its electrons' and holes', whose masses depend strongly on the functional and the U, and whose real carriers often hop as small polarons."}, "notes": ["A carrier's mass is the harmonic mean over directions.", "The distance to the next band is the least at one k-point, among the states within 0.1 eV of the edge.", "Coordinates of k are in the reciprocal axes of the conventional cell.", "The remaining notes are on the crystal's structure and ground state.", "In a compound of low-spin Fe, Co or Ni without moments, the gap in r²SCAN+U can be too wide as well as too narrow."], "structure": {"cell": {"a": 5.032, "c": 13.985}, "sites": [["Ca", "3a", 0, 0, 0], ["Ni", "3b", 0, 0, 0.5], ["F", "18f", 0.0192, 0.2958, 0.4263]], "relaxed_in": "r²SCAN+U (U = 2.4 eV on Ni)", "starting_structure": "a calculated one from the Materials Project"}, "values": {"electron_mass_mₑ": 9.6, "electron_masses_by_direction_mₑ": {"in the ab plane": 9.1, "along c": 11}, "electron_density_of_states_mass_mₑ": 17, "effective_density_of_conduction_states_at_300_K_per_cm3": 1.8e+21, "conduction_bottom_at": "zone-boundary point k = (0, 0.5, 1)", "distance_to_the_next_conduction_band_eV": 0.0, "hole_mass_mₑ": 6.1, "hole_masses_by_direction_mₑ": {"in the ab plane": 7.0, "along c": 4.8}, "hole_density_of_states_mass_mₑ": 15, "effective_density_of_valence_states_at_300_K_per_cm3": 1.5e+21, "valence_top_at": "zone-boundary point k = (0.5, 0, 0.5)", "distance_to_the_next_valence_band_eV": 0.01}, "ground_state": {"method": "r²SCAN+U", "program": "dft", "energy_above_hull_meV_per_atom": 0, "magnetic_order": "none"}, "run_times": {"this_property": ["r²SCAN+U single point with band energies, 2 runs (8 atoms, 432 k-points): 14 s (bands at 78 k-points) and 14 s (bands at 67 k-points) on 4 vCPUs (AMD EPYC).", "r²SCAN+U single point with band energies, 3 runs (8 atoms, 432 k-points): from 9 s to 11 s (both of those: bands at 320 k-points) on 16 vCPUs (AMD EPYC), summing to 31 s.", "BoltzTraP2, band interpolation and Boltzmann transport (8 atoms, 8 bands, 403 irreducible k-points): 17 s on 4 vCPUs (AMD EPYC).", "Together these used 11 vCPU-minutes."]}}